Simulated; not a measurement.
{"material": "amorphous SiO₂/largely crystalline HfO₂ with an oxide layer of 75% Dy and 25% Ca", "family": "dipole layers between amorphous silica and largely crystalline hafnia", "design": {"dopant": "Ca", "codopant": "Dy", "share": 75}, "added_cations_1e14_per_cm2": {"Ca": 1.81, "Dy": 5.44}, "method": "Learned potentials made this structure. NEP89 quenched the two films, and PET-MAD relaxed them, and then, with every mass set to 25 u, melted the middle of the stack at 5000 K, held it at 3200 K for 4.5 ps, cooled it to 1400 K in 9 ps and then to 100 K, and relaxed it. r²SCAN in our DFT code at 500 eV (PAW, Γ point, dipole correction) then relaxed it for up to 12 steps, towards 0.12 eV/Å. Atoms tagged 0 stayed where the potentials put them, and those tagged 2 moved as one body. The undoped stacks' and crystalline oxides' values were calculated beforehand in our DFT code, with the same PAW files. A threshold shift is the vacuum step of a blank, which is the same stack with a layer of HfO₂, less this stack's. The learned potential is poor for open 4f shells, so it melted Y in place of Dy, and only the DFT relaxation tells the two apart. There Dy is trivalent, with its 4f electrons held in the core, so their levels are left out of the gap.", "check_against_measurements": "This method missed its check: for six elements, differences between mean shifts were 0.32 V off, where 0.25 was allowed and predicting no change gives 0.44. That supports a large change's direction, and not its size. The other quantities are unchecked. No measured shift was compared for Ca. Measured with Dy alone, in other stacks: about −0.25 V from a 1 nm cap, of which an unknown share reached the interface (Van Elshocht et al., Journal of Vacuum Science and Technology B 27, 209, 2009).", "limits": "There is no silicon channel, gate metal or fixed charge, and the layer was put at the interface by hand. The potentials have no explicit long-range electrostatics. PET-MAD's energies favour large dipoles more than r²SCAN's do, so it probably exaggerates differences between layers. The slab's free faces can set its gap. The melt's height is fixed by an assumed volume for each oxide, which the added thickness mostly repeats.", "note": "This is one small glass. Its step scatters from glass to glass by 0.6 to 1.2 V, depending on the layer, so only the mean of many is a prediction. A state's shares are as our DFT code divides it among the atoms, and another division would give other shares.", "caution": "Some of these results are doubtful; see the notes after them.", "zero_of_the_shifts": "The blank only adds HfO₂ to HfO₂, which should shift nothing, yet its vacuum step lies 0.26 ± 0.05 V from that of the stack with no layer, for an unknown cause. So the zero of these shifts is unsure by about that much, and those from the blank were mostly more negative than the measured ones.", "threshold_shift_of_all_cells_V": {"mean": -0.595, "standard_error": 0.078, "cells": 128, "mean_from_the_stack_with_no_layer": -0.33}, "r2SCAN": {"vacuum_step_hafnia_less_silica_eV": -0.818, "slab_gap_eV": 4.165, "highest_filled_state_shares": {"O": 0.95, "Si": 0.0, "Hf": 0.05, "Dy": 0.0, "Ca": 0.0}, "lowest_empty_state_shares": {"O": 0.55, "Si": 0.01, "Hf": 0.37, "Dy": 0.05, "Ca": 0.03}, "threshold_shift_V": -0.959, "largest_force_left_eV_per_angstrom": 0.292, "dopants": {"Ca": {"effective_coordination_number": 5.11, "oxygen_bond_angstrom": 2.424, "share_of_its_oxygens_on_Si": 0.36, "share_of_its_oxygens_on_Hf": 0.82}, "Dy": {"effective_coordination_number": 4.95, "oxygen_bond_angstrom": 2.275, "share_of_its_oxygens_on_Si": 0.71, "share_of_its_oxygens_on_Hf": 0.46}}, "Si_O_Si_bridges": 39, "oxygens_on_one_Si": 19, "O_O_bonds": 0}, "structure_from_the_learned_potentials": {"cell_angstrom": [10.5, 10.5, 30.0], "elements": "O O Si O Si Si Si O O O O Si O O O O O O O Si O Si O Si O Si Si O O Si O Si O O O O O Si O O Si O Si Si O O Si O O O O Si Si O O O Si O Si O O O O O O O O Si O Si Si O O O O O Hf O O Hf Hf Hf O O Hf O O O O O Hf O O Hf Hf Hf Hf O O O O O Hf O Hf O O O Hf O O O O O O O Hf Hf Hf Hf Hf O Hf Hf O O O O O O Hf O O Hf O O O Hf O O Hf O O O Dy Dy O O Dy O O Dy O O O Dy O Ca O O Ca Dy O", "tags": "1010111001001001011010101001001001000011101110100000010011100111011000101121211111112112222112121211112112212112222211111121211111112111122111111111111111111111111", "positions_angstrom": [[3.564, 1.203, 10.251], [4.858, 1.587, 7.932], [4.831, 6.655, 9.798], [4.294, 5.002, 7.01], [0.82, 3.35, 11.871], [6.493, 3.005, 12.268], [2.365, 9.346, 13.637], [9.667, 4.363, 6.414], [8.791, 8.791, 8.558], [4.962, 3.303, 11.669], [9.619, 6.216, 8.078], [8.195, 3.984, 7.035], [4.005, 5.554, 10.588], [8.882, 0.385, 5.463], [7.023, 5.058, 6.679], [10.246, 3.766, 10.663], [2.601, 3.229, 6.198], [0.725, 9.748, 13.563], [7.721, 3.503, 11.239], [2.325, 1.642, 6.299], [6.882, 4.187, 13.414], [7.65, 1.052, 6.309], [6.438, 2.923, 16.007], [9.894, 7.629, 8.814], [8.965, 0.037, 12.377], [5.708, 5.776, 7.267], [1.197, 8.036, 6.538], [9.849, 6.278, 12.809], [0.794, 8.129, 8.136], [0.125, 5.529, 6.984], [5.443, 7.651, 10.882], [8.999, 10.402, 8.563], [2.305, 1.253, 7.902], [5.847, 9.342, 12.848], [0.942, 1.291, 5.556], [7.701, 0.554, 7.861], [5.988, 5.991, 8.854], [3.509, 1.893, 8.809], [7.098, 9.642, 10.591], [7.833, 7.662, 12.061], [3.786, 4.468, 11.766], [0.524, 9.231, 5.686], [6.547, 8.515, 11.62], [6.766, 1.727, 14.961], [0.875, 1.751, 11.939], [8.339, 3.732, 8.632], [9.567, 5.49, 16.619], [3.242, 3.494, 8.818], [4.696, 9.592, 7.375], [5.389, 7.23, 6.605], [7.774, 2.646, 6.256], [4.857, 0.524, 6.674], [4.173, 8.086, 7.283], [8.56, 5.756, 10.437], [3.883, 7.493, 8.776], [3.593, 0.827, 5.69], [8.73, 4.157, 10.185], [3.371, 10.45, 14.311], [9.119, 6.832, 11.517], [1.544, 5.079, 7.644], [6.196, 0.616, 5.775], [3.801, 5.112, 13.235], [6.73, 1.411, 11.502], [10.098, 7.733, 10.472], [0.556, 6.672, 5.917], [9.158, 0.578, 10.03], [0.45, 3.983, 13.332], [10.387, 0.167, 6.043], [2.803, 8.039, 6.422], [2.924, 4.26, 7.414], [7.94, 0.393, 11.192], [10.269, 0.291, 7.653], [4.931, 2.781, 21.251], [8.472, 1.05, 21.747], [6.021, 4.54, 22.713], [7.475, 4.332, 18.148], [1.746, 6.286, 23.69], [4.947, 6.269, 21.302], [2.434, 6.383, 18.062], [1.607, 6.399, 19.949], [4.01, 7.768, 18.012], [9.443, 10.388, 14.427], [2.69, 9.613, 12.023], [8.312, 8.044, 21.825], [9.431, 1.038, 23.468], [7.438, 2.652, 20.046], [1.746, 3.048, 17.901], [6.019, 1.04, 22.72], [8.217, 2.788, 23.815], [3.076, 8.038, 23.652], [6.909, 6.292, 22.095], [2.459, 9.721, 21.779], [7.96, 8.227, 17.534], [1.746, 9.784, 23.694], [4.075, 8.049, 21.867], [6.91, 2.789, 22.096], [1.53, 2.997, 19.93], [8.215, 6.282, 23.81], [4.644, 3.26, 17.988], [10.425, 0.112, 16.13], [5.778, 7.994, 18.973], [0.372, 4.813, 20.222], [9.433, 4.538, 23.455], [5.859, 1.983, 13.6], [6.44, 2.556, 18.09], [3.072, 1.036, 23.641], [10.495, 2.78, 22.752], [8.202, 8.983, 14.811], [6.91, 9.79, 22.098], [3.22, 7.987, 19.951], [2.477, 6.317, 21.812], [8.215, 9.784, 23.821], [10.494, 6.285, 22.754], [10.493, 9.784, 22.763], [6.019, 8.04, 22.722], [0.706, 4.533, 24.528], [4.022, 4.532, 21.819], [3.945, 1.048, 21.765], [6.648, 9.66, 18.187], [8.821, 4.483, 19.717], [3.219, 4.494, 17.66], [0.078, 0.097, 19.116], [9.431, 8.038, 23.464], [7.054, 6.433, 18.052], [3.074, 4.54, 23.64], [2.699, 9.433, 17.883], [5.451, 0.749, 18.252], [8.125, 1.089, 17.881], [8.385, 1.669, 14.656], [8.421, 4.441, 21.719], [6.234, 8.794, 14.841], [4.931, 9.831, 21.274], [0.706, 1.038, 24.537], [8.872, 0.923, 19.773], [7.446, 6.058, 20.033], [0.614, 8.048, 19.581], [8.08, 5.774, 15.96], [1.745, 2.785, 23.688], [0.705, 8.032, 24.535], [7.43, 9.991, 20.025], [1.855, 9.718, 19.701], [5.099, 6.0, 17.383], [2.587, 1.16, 20.035], [2.448, 2.894, 21.833], [5.318, 4.992, 14.97], [8.914, 4.659, 14.052], [0.185, 6.389, 15.855], [2.957, 4.519, 19.871], [10.253, 2.009, 17.112], [9.994, 2.662, 19.333], [2.47, 7.851, 14.19], [4.391, 0.645, 12.177], [5.136, 8.872, 16.651], [9.479, 5.898, 18.194], [2.309, 3.873, 11.487], [1.786, 5.819, 14.308], [6.213, 0.335, 15.552], [10.243, 8.458, 17.404], [3.138, 4.774, 15.718], [9.854, 3.933, 16.17], [3.948, 0.387, 16.555], [0.661, 10.311, 11.403], [5.851, 6.952, 14.604]]}, "structure_after_r2SCAN": {"cell_angstrom": [10.5, 10.5, 30.0], "elements": "O O Si O Si Si Si O O O O Si O O O O O O O Si O Si O Si O Si Si O O Si O Si O O O O O Si O O Si O Si Si O O Si O O O O Si Si O O O Si O Si O O O O O O O O Si O Si Si O O O O O Hf O O Hf Hf Hf O O Hf O O O O O Hf O O Hf Hf Hf Hf O O O O O Hf O Hf O O O Hf O O O O O O O Hf Hf Hf Hf Hf O Hf Hf O O O O O O Hf O O Hf O O O Hf O O Hf O O O Dy Dy O O Dy O O Dy O O O Dy O Ca O O Ca Dy O", "tags": "1010111001001001011010101001001001000011101110100000010011100111011000101121211111112112222112121211112112212112222211111121211111112111122111111111111111111111111", "positions_angstrom": [[3.57, 1.167, 10.227], [4.858, 1.587, 7.932], [4.83, 6.661, 9.799], [4.294, 5.002, 7.01], [0.798, 3.234, 11.757], [6.363, 2.96, 12.135], [2.244, 9.268, 13.472], [9.667, 4.363, 6.414], [8.791, 8.791, 8.558], [4.918, 3.368, 11.464], [9.619, 6.216, 8.078], [8.195, 3.984, 7.035], [3.9, 5.594, 10.504], [8.882, 0.385, 5.463], [7.023, 5.058, 6.679], [10.262, 3.715, 10.548], [2.601, 3.229, 6.198], [0.637, 9.763, 13.406], [7.828, 3.44, 11.359], [2.325, 1.642, 6.299], [6.628, 4.129, 13.31], [7.65, 1.052, 6.309], [6.126, 2.886, 15.823], [9.894, 7.629, 8.814], [8.859, 0.144, 12.307], [5.708, 5.776, 7.267], [1.197, 8.036, 6.538], [9.904, 6.106, 12.745], [0.794, 8.129, 8.136], [0.125, 5.529, 6.984], [5.48, 7.585, 10.932], [8.999, 10.402, 8.563], [2.305, 1.253, 7.902], [5.951, 9.315, 12.887], [0.942, 1.291, 5.556], [7.701, 0.554, 7.861], [5.988, 5.991, 8.854], [3.509, 1.893, 8.809], [7.079, 9.582, 10.575], [7.9, 7.624, 12.077], [3.714, 4.476, 11.65], [0.524, 9.231, 5.686], [6.594, 8.464, 11.663], [6.636, 1.722, 14.814], [0.91, 1.641, 11.713], [8.339, 3.732, 8.632], [9.27, 5.589, 16.314], [3.242, 3.494, 8.818], [4.696, 9.592, 7.375], [5.389, 7.23, 6.605], [7.774, 2.646, 6.256], [4.857, 0.524, 6.674], [4.173, 8.086, 7.283], [8.522, 5.7, 10.446], [3.883, 7.493, 8.776], [3.593, 0.827, 5.69], [8.734, 4.107, 10.186], [3.244, 10.417, 14.074], [9.145, 6.754, 11.514], [1.544, 5.079, 7.644], [6.196, 0.616, 5.775], [3.698, 5.125, 13.114], [6.612, 1.436, 11.26], [10.096, 7.687, 10.466], [0.556, 6.672, 5.917], [9.114, 0.598, 10.0], [0.35, 3.747, 13.232], [10.387, 0.167, 6.043], [2.803, 8.039, 6.422], [2.924, 4.26, 7.414], [7.843, 0.414, 11.102], [10.269, 0.291, 7.653], [4.582, 2.963, 21.047], [8.094, 1.226, 21.55], [5.658, 4.72, 22.504], [7.121, 4.498, 17.902], [1.384, 6.466, 23.481], [4.594, 6.45, 21.091], [2.147, 6.546, 17.841], [1.29, 6.605, 19.706], [3.716, 7.938, 17.815], [9.435, 10.534, 14.278], [2.586, 9.435, 11.858], [7.958, 8.216, 21.61], [9.069, 1.217, 23.259], [7.108, 2.815, 19.83], [1.459, 3.189, 17.737], [5.657, 1.219, 22.511], [7.855, 2.967, 23.605], [2.713, 8.218, 23.442], [6.546, 6.472, 21.886], [2.099, 9.895, 21.561], [7.414, 8.327, 16.992], [1.384, 9.963, 23.484], [3.713, 8.232, 21.666], [6.547, 2.968, 21.886], [1.204, 3.176, 19.74], [7.853, 6.462, 23.601], [4.382, 3.472, 17.896], [10.391, 0.281, 15.981], [5.49, 8.166, 18.793], [0.006, 5.054, 19.913], [9.071, 4.718, 23.246], [5.765, 1.85, 13.412], [6.127, 2.704, 17.906], [2.709, 1.215, 23.432], [10.132, 2.959, 22.542], [8.421, 9.017, 14.724], [6.547, 9.969, 21.889], [2.89, 8.166, 19.738], [2.115, 6.509, 21.602], [7.852, 9.963, 23.612], [10.131, 6.465, 22.545], [10.131, 9.963, 22.554], [5.656, 8.219, 22.513], [0.344, 4.712, 24.318], [3.665, 4.716, 21.617], [3.59, 1.227, 21.563], [6.333, 9.865, 17.954], [8.49, 4.654, 19.488], [2.937, 4.654, 17.472], [-0.206, 0.357, 18.956], [9.069, 8.218, 23.254], [6.673, 6.576, 17.907], [2.711, 4.719, 23.43], [2.437, 9.611, 17.661], [5.117, 0.891, 17.988], [7.828, 1.199, 17.704], [8.263, 1.844, 14.518], [8.085, 4.602, 21.494], [6.402, 8.703, 14.974], [4.58, 10.012, 21.062], [0.344, 1.218, 24.328], [8.548, 1.086, 19.595], [7.105, 6.212, 19.839], [0.302, 8.238, 19.235], [7.895, 5.713, 15.443], [1.383, 2.964, 23.479], [0.342, 8.212, 24.326], [7.112, 10.142, 19.811], [1.546, 9.906, 19.446], [4.778, 6.138, 17.222], [2.281, 1.344, 19.83], [2.101, 3.068, 21.634], [5.152, 5.058, 14.803], [8.74, 4.334, 13.844], [-0.011, 6.479, 15.714], [2.601, 4.707, 19.69], [10.035, 2.115, 17.006], [9.658, 2.849, 19.176], [2.274, 7.807, 14.102], [4.356, 0.42, 12.087], [4.852, 9.005, 16.462], [8.985, 6.118, 17.853], [2.245, 3.863, 11.406], [1.537, 5.782, 14.117], [6.258, 0.282, 15.436], [9.93, 8.468, 16.955], [2.908, 4.79, 15.533], [9.666, 4.012, 16.022], [3.671, 0.444, 16.259], [0.585, 10.209, 11.252], [5.669, 7.043, 14.509]]}, "notes_on_the_results": {"known_limit": "Where our DFT code holds a lanthanide's 4f shell in the core, it uses pslibrary's PAW files with an added f projector. That projector was set by agreement with VASP, so a repeat in VASP isn't wholly independent. "}, "run_times": ["melt and quench of 2 cells with the learned potential PET-MAD, 64 runs (163 atoms): 2,611 to 8,496 s each on 4 vCPUs (AMD EPYC, Intel Xeon).", "r²SCAN relaxation in our DFT code, 128 runs (163 atoms): 133 to 1,072 s each on 16 vCPUs (AMD EPYC, Intel Xeon).", "HSE06 single point in our DFT code, 4 runs (163 atoms): 507 to 1,267 s each on 16 vCPUs (AMD EPYC, Intel Xeon)."]}